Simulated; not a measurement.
{"formula": "La4Cu6MnS10", "space_group": "P-1", "property": "relaxed structure and ground state", "method": {"name": "MS2", "program": "VASP 6.6.1", "in_general": "The crystal is relaxed with density functional theory in VASP, a plane-wave PAW code, using MS2, a meta-GGA functional, with spin. DFT starts from a learned potential's guess (PET-MAD or PET-OMat) where that lies near the starting structure, and from the starting structure too where the guess goes far. A few collinear magnetic orders are tried wherever a moment survives, and the relaxation keeps the starting symmetry unless such an order lowers it. All this is at 0 K, for perfectly ordered crystals, without zero-point energy, spin–orbit coupling, a Hubbard U or long-range dispersion forces. VASP gives the energies, forces and stresses, and our own optimiser moves the atoms and the cell, with the stress corrected for the finite cutoff. In our tests, runs on one structure settled in states up to 0.17 eV per atom apart, and volumes were up to 8% too small."}, "caution": "Some of these results are doubtful; see the notes after them.", "structure": {"cell": {"a": 6.544, "b": 7.27, "c": 8.808, "alpha": 83.41, "beta": 74.28, "gamma": 89.75}, "sites": [["La", "2i", 0.2229, 0.4284, 0.6748], ["La", "2i", 0.4384, 0.0875, 0.2538], ["Cu", "2i", 0.0546, 0.8389, 0.5475], ["Cu", "2i", 0.1675, 0.4088, 0.074], ["Cu", "2i", 0.2716, 0.7069, 0.1538], ["Mn", "1a", 0, 0, 0], ["S", "2i", 0.0242, 0.9154, 0.2828], ["S", "2i", 0.1831, 0.4089, 0.333], ["S", "2i", 0.1804, 0.6946, 0.916], ["S", "2i", 0.3719, 0.2052, 0.9274], ["S", "2i", 0.4111, 0.7711, 0.4991]], "relaxed_in": "MS2", "starting_structure": "a measured one from the Crystallography Open Database", "before_relaxation": {"space_group": "P-1", "cell": {"a": 6.608, "b": 7.325, "c": 8.784, "alpha": 83.46, "beta": 74.4, "gamma": 90}, "sites": [["La", "2i", 0.2226, 0.4264, 0.6741], ["La", "2i", 0.4391, 0.0902, 0.2543], ["Cu", "2i", 0.0617, 0.8378, 0.5549], ["Cu", "2i", 0.1653, 0.4006, 0.0739], ["Cu", "2i", 0.2822, 0.6996, 0.1607], ["Mn", "1a", 0, 0, 0], ["S", "2i", 0.028, 0.9134, 0.2838], ["S", "2i", 0.182, 0.4085, 0.3344], ["S", "2i", 0.1878, 0.6903, 0.9166], ["S", "2i", 0.3669, 0.199, 0.9267], ["S", "2i", 0.4161, 0.7692, 0.4976]]}}, "values": {"volume_Å3_per_atom": 19.07, "density_g_per_cm3": 5.44, "formation_energy_eV_per_atom": -1.256, "band_gap_eV": 1.44, "least_direct_gap_eV": 1.63, "magnetic_order": "ferromagnetic", "net_spin_moment_μB_per_formula_unit": 5.0, "largest_atomic_spin_moment_μB": 4.28}, "measured": ["Measured at an unlisted temperature: a = 6.608 Å, b = 7.325 Å, c = 8.784 Å, α = 83.46°, β = 74.40° and γ = 90.00° (Ijjaali et al., Journal of Solid State Chemistry 172, 127, 2003; COD 1531571). The relaxed volume is 1.5% smaller. In the measured cell, the relaxed fractional coordinates put every atom within 0.12 Å of its measured place. One Cu atom's nearest Cu in the measured crystal lies at 2.67 Å, and in the relaxed one those two lie 2.56 Å apart. Either the calculation or the measurement may be at fault, since published coordinates are often much less sure than the cell."], "notes_on_the_results": {"notes": ["Relaxed La₄Cu₆MnS₁₀: space group P-1, 21 atoms in the primitive cell, 19.07 Å³ per atom, 5.44 g/cm³", "Neighbours: La1 has 7 S at 2.87 to 3.11 Å and 4 Cu at 3.21 to 3.42 Å [1 more S at 3.86 Å]. La2 has 7 S at 2.88 to 3.05 Å and 4 Cu at 3.28 to 3.43 Å. Cu1 has 4 S at 2.32 to 2.42 Å, 1 Cu at 2.56 Å and 3 La (1 at 3.30, 1 at 3.35 and 1 at 3.42 Å) [CuS₄ tetrahedron, angles 101 to 116°]. Cu2 has 4 S at 2.27 to 2.38 Å, 1 Cu at 2.50 Å, 3 La (1 at 3.21, 1 at 3.42 and 1 at 3.43 Å) and 1 Mn at 3.37 Å [CuS₄ tetrahedron, angles 99 to 119°; 1 more Cu at 3.07 Å]. Cu3 has 4 S at 2.32 to 2.50 Å, 1 Cu at 2.50 Å, 1 Mn at 3.18 Å and 2 La at 3.28 Å [CuS₄ tetrahedron, angles 102 to 119°]. Mn has 6 S (2 at 2.54, 2 at 2.60 and 2 at 2.74 Å) [MnS₆ octahedron, angles 85 to 95°]. S1 has 3 Cu (1 at 2.36, 1 at 2.40 and 1 at 2.42 Å), 1 Mn at 2.54 Å and 2 La at 2.92 and 2.93 Å. S2 has 3 Cu (1 at 2.31, 1 at 2.34 and 1 at 2.50 Å) and 3 La (1 at 2.91, 1 at 2.92 and 1 at 3.11 Å). S3 has 3 Cu (1 at 2.34, 1 at 2.35 and 1 at 2.38 Å), 1 Mn at 2.60 Å and 2 La at 2.90 and 2.99 Å. S4 has 2 Cu at 2.27 and 2.32 Å (113° apart), 1 Mn at 2.74 Å and 3 La (1 at 2.88, 1 at 2.98 and 1 at 3.05 Å). S5 has 1 Cu at 2.32 Å and 4 La at 2.87 to 2.95 Å. The shortest La–Mn distance is 3.84 Å.", "Formation energy: −1.256 eV per atom, from double hcp La (space group P6_3/mmc), fcc Cu (space group Fm-3m), antiferromagnetic distorted δ-Mn (space group I4/mmm, not its usual form) and orthorhombic S₈ (space group Fddd).", "Magnetism: undecided, since the lowest states are too close to rank with confidence. The results here are for one of them, which is ferromagnetic, with a net moment of 5.00 μB per formula unit (μ₀M = 0.145 T). The moments within atomic spheres, whose radii are about 0.4 of each atom's shortest bond and so grow with it, are Mn 4.28 μB.", "This is the lowest state found from two collinear starts (two more did not converge). On the structure relaxed from parallel spins, rougher runs with fewer k-points give the states these energies in meV per Mn, by the share of Mn–Mn pairs that are opposed: all at 8.79 Å, −9.5; parallel, 0. With each relaxed and with the full k-points, none of them lies lower.", "Band gap (MS2): 1.44 eV, from the top of the valence bands at the zone-boundary point k = (0, 0, 0.5) in the majority spin to the bottom of the conduction bands at the zone-boundary point k = (0.5, 0, 0.5) in the other. The least direct gap within one spin is 1.63 eV, at a point near k = (0, 0, 0.5). Here k is in the reciprocal axes of the conventional cell."]}, "run_times": {"this_calculation": ["The learned potential PET-OMat, first guess at the structure, which DFT may not use (21 atoms): 13 s on 4 vCPUs (AMD EPYC).", "VASP, MS2 single point, 6 runs (spin-polarised): from 1.9 h (21 atoms, 12 k-points, light settings) to 5.1 h (42 atoms, 9 k-points, light settings) on 16 vCPUs (AMD EPYC), summing to 17 h.", "VASP, MS2 single point (42 atoms, 30 k-points, spin-polarised): 9.6 h on 32 vCPUs (AMD EPYC).", "The learned potential PET-OMat, finite-difference Hessian to precondition DFT's relaxation, 4 runs: from 11 s (21 atoms) to 17 s (42 atoms) on 4 vCPUs, summing to 55 s.", "VASP, MS2 relaxation, 3 runs (21 atoms, spin-polarised): from 61 min (18 k-points, 5 steps) to 1.9 h (48 k-points, 5 steps) on 32 vCPUs (AMD EPYC), summing to 4.0 h.", "VASP, MS2 single point, with its SCF unconverged, 3 runs (42 atoms, spin-polarised, light settings): from 3.3 h (6 k-points) to 5.7 h (9 k-points) on 16 vCPUs, summing to 13 h.", "VASP, check of an input that wasn't run, unfinished, 2 runs: 1 to 2 s each on 16 vCPUs.", "VASP, MS2 single point, unfinished (42 atoms, 9 k-points, spin-polarised, light settings): 6.0 h on 16 vCPUs (AMD EPYC).", "VASP, MS2 relaxation, unfinished (42 atoms, 30 k-points, spin-polarised): 5.0 h on 32 vCPUs (AMD EPYC).", "VASP, MS2 single point with band energies (21 atoms, 60 k-points, bands at 210 k-points, spin-polarised): 6.0 h on 32 vCPUs (AMD EPYC).", "Together these used 1358 vCPU-hours."]}}